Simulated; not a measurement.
{"series": "A molecule breaks one of a surface atom's bonds (the etchant: HCl; the proton's relay: none; the surface: β-Si₃N₄(0001) with 6.0 Cl and 6.0 NH per nm²; the site: 1; the atom's end groups: Cl; the atom's bonds to the solid: 3; the kind of bond: one to the solid)", "what_changes": "the bond", "about": "These values are gathered from the members' own records, and the series may have further members that aren't given here. A pair of members is compared in the methods that have both. The methods disagree on it if two put it in opposite orders, each by more than any stated margin, and it's otherwise too close to tell if one is within that margin. Signs are counted likewise. A percentage is null where the mean size is within the margin. Agreement between methods doesn't show that they're right.", "quantities": [{"quantity": "the adsorption energy, in eV", "methods_and_checks": ["Plane-wave PAW DFT on slabs in VASP 6.6.1, with no zero-point terms. A learned potential proposed the structures, r²SCAN+rVV10 converged them, and any other method is a single point on those. Where 17 saddles from the same search were set against experiments, mostly for small molecules on silicon and metals, r²SCAN+rVV10's energy from the gas was off by 0.38 eV on average (70% of their mean size), and too low in 16. Against seven measured activation energies of eliminations from silanes, halodisilanes and germanes in the gas, r²SCAN+rVV10 with zero-point terms was off by 0.18 eV on average (8%), and missed our mark on the changes between like reactions (0.28 eV off, or about 100% of their mean size). On those molecules ωB97M-V (7%) and CCSD(T) (5%) met our marks. The highest step of one atom's removal didn't predict the measured activation energies of eight whole etches of Si and SiO₂, and missed our mark. Three of those, all by halogens or their atoms, had a stage for which no path to a stable product was found, and the other five were off by 0.8 eV on average (about 80%). These checks, and any counts of repeated searches, are from calculations in our DFT code, another code. The quickest 26 of 28 steps that were searched afresh in both codes had the same sort of outcome, though in one a search found only a part of the path. Their r²SCAN+rVV10 barriers and other energies differed by a mean 0.018 eV (under 2%), and by at most 0.05 eV but for two reaction energies (0.13 and 0.28 eV), whose searches probably found different products. The other 2 weren't compared. RPBE has no dispersion term, so can put a state that dispersion binds, as it does a large adsorbed molecule, far too high. The methods' agreement is therefore also counted without it. A value “on a cluster” is a hybrid's on the slab, corrected to the named method on a cluster that is cut from it, and so isn't independent of that hybrid's."], "members": [{"member": "to *N (a back bond)", "note": "Its own record lists a doubt. Its path starts with one bond already parted, for which no saddle was located.", "r²SCAN+rVV10": -0.16, "HSE06-D3(BJ)": -0.18, "rev-vdW-DF2": -0.16, "RPBE": 0.03, "ωB97M-V on a cluster": -0.15}, {"member": "to *NH (a back bond)", "note": "Its own record lists a doubt. The bond may stay as a dative one, so this is an addition across it.", "r²SCAN+rVV10": -0.17, "CCSD(T) on a cluster": -0.16, "HSE06-D3(BJ)": -0.19, "rev-vdW-DF2": -0.16, "RPBE": 0.04, "ωB97M-V on a cluster": -0.16}], "agreement": {"margin": 0.03, "all methods but RPBE and ωB97M-V on a cluster and CCSD(T) on a cluster": {"on_each_member's_sign": {"agree": 2, "disagree": 0}, "on_each_pair's_order": {"agree": 0, "disagree": 0, "too_close_to_tell": 1}}, "all methods": {"on_each_member's_sign": {"agree": 0, "disagree": 1, "too_close_to_tell": 1}, "on_each_pair's_order": {"agree": 0, "disagree": 0, "too_close_to_tell": 1}}, "HSE06-D3(BJ) against r²SCAN+rVV10": {"on_each_member's_sign": {"agree": 2, "disagree": 0}, "on_each_pair's_order": {"agree": 0, "disagree": 0, "too_close_to_tell": 1}, "mean_difference": -0.02, "mean_absolute_difference_as_percent_of_the_mean_size": 12.1, "mean_absolute_difference_in_changes_between_members_as_percent_of_their_mean_size": null}, "rev-vdW-DF2 against r²SCAN+rVV10": {"on_each_member's_sign": {"agree": 2, "disagree": 0}, "on_each_pair's_order": {"agree": 0, "disagree": 0, "too_close_to_tell": 1}, "mean_difference": 0.005, "mean_absolute_difference_as_percent_of_the_mean_size": 3.0, "mean_absolute_difference_in_changes_between_members_as_percent_of_their_mean_size": null}, "RPBE against r²SCAN+rVV10": {"on_each_member's_sign": {"agree": 0, "disagree": 1, "too_close_to_tell": 1}, "on_each_pair's_order": {"agree": 0, "disagree": 0, "too_close_to_tell": 1}, "mean_difference": 0.2, "mean_absolute_difference_as_percent_of_the_mean_size": 121.2, "mean_absolute_difference_in_changes_between_members_as_percent_of_their_mean_size": null}, "ωB97M-V on a cluster against r²SCAN+rVV10": {"on_each_member's_sign": {"agree": 2, "disagree": 0}, "on_each_pair's_order": {"agree": 0, "disagree": 0, "too_close_to_tell": 1}, "mean_difference": 0.01, "mean_absolute_difference_as_percent_of_the_mean_size": 6.1, "mean_absolute_difference_in_changes_between_members_as_percent_of_their_mean_size": null}}}, {"quantity": "the reaction energy, in eV", "methods_and_checks": ["Plane-wave PAW DFT on slabs in VASP 6.6.1, with no zero-point terms. A learned potential proposed the structures, r²SCAN+rVV10 converged them, and any other method is a single point on those. Where 17 saddles from the same search were set against experiments, mostly for small molecules on silicon and metals, r²SCAN+rVV10's energy from the gas was off by 0.38 eV on average (70% of their mean size), and too low in 16. Against seven measured activation energies of eliminations from silanes, halodisilanes and germanes in the gas, r²SCAN+rVV10 with zero-point terms was off by 0.18 eV on average (8%), and missed our mark on the changes between like reactions (0.28 eV off, or about 100% of their mean size). On those molecules ωB97M-V (7%) and CCSD(T) (5%) met our marks. The highest step of one atom's removal didn't predict the measured activation energies of eight whole etches of Si and SiO₂, and missed our mark. Three of those, all by halogens or their atoms, had a stage for which no path to a stable product was found, and the other five were off by 0.8 eV on average (about 80%). These checks, and any counts of repeated searches, are from calculations in our DFT code, another code. The quickest 26 of 28 steps that were searched afresh in both codes had the same sort of outcome, though in one a search found only a part of the path. Their r²SCAN+rVV10 barriers and other energies differed by a mean 0.018 eV (under 2%), and by at most 0.05 eV but for two reaction energies (0.13 and 0.28 eV), whose searches probably found different products. The other 2 weren't compared. RPBE has no dispersion term, so can put a state that dispersion binds, as it does a large adsorbed molecule, far too high. The methods' agreement is therefore also counted without it. A value “on a cluster” is a hybrid's on the slab, corrected to the named method on a cluster that is cut from it, and so isn't independent of that hybrid's."], "members": [{"member": "to *N (a back bond)", "note": "Its own record lists a doubt. It's to the lowest product found, which is at another bond or site than the path. The path's own is +2.56 eV in r²SCAN+rVV10.", "r²SCAN+rVV10": 0.95, "HSE06-D3(BJ)": 1.01, "rev-vdW-DF2": 0.93, "RPBE": 1.39}, {"member": "to *NH (a back bond)", "note": "Its own record lists a doubt. The bond may stay as a dative one, so this is an addition across it.", "r²SCAN+rVV10": 1.76, "CCSD(T) on a cluster": 1.87, "HSE06-D3(BJ)": 1.72, "rev-vdW-DF2": 1.66, "RPBE": 2.46, "ωB97M-V on a cluster": 1.8}], "agreement": {"margin": 0.03, "all methods but RPBE and CCSD(T) on a cluster and ωB97M-V on a cluster": {"on_each_member's_sign": {"agree": 2, "disagree": 0}, "on_each_pair's_order": {"agree": 1, "disagree": 0}}, "all methods": {"on_each_member's_sign": {"agree": 2, "disagree": 0}, "on_each_pair's_order": {"agree": 1, "disagree": 0}}, "HSE06-D3(BJ) against r²SCAN+rVV10": {"on_each_member's_sign": {"agree": 2, "disagree": 0}, "on_each_pair's_order": {"agree": 1, "disagree": 0}, "mean_difference": 0.01, "mean_absolute_difference_as_percent_of_the_mean_size": 3.7, "mean_absolute_difference_in_changes_between_members_as_percent_of_their_mean_size": 12.3}, "rev-vdW-DF2 against r²SCAN+rVV10": {"on_each_member's_sign": {"agree": 2, "disagree": 0}, "on_each_pair's_order": {"agree": 1, "disagree": 0}, "mean_difference": -0.06, "mean_absolute_difference_as_percent_of_the_mean_size": 4.4, "mean_absolute_difference_in_changes_between_members_as_percent_of_their_mean_size": 9.9}, "RPBE against r²SCAN+rVV10": {"on_each_member's_sign": {"agree": 2, "disagree": 0}, "on_each_pair's_order": {"agree": 1, "disagree": 0}, "mean_difference": 0.57, "mean_absolute_difference_as_percent_of_the_mean_size": 42.1, "mean_absolute_difference_in_changes_between_members_as_percent_of_their_mean_size": 32.1}}}]}